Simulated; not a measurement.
{"formula": "La5Co4", "space_group": "C2/m", "property": "magnetic moments under pressure", "method": {"name": "r²SCAN, from cells of slightly less and more volume with the shape and atoms relaxed, at 0 K", "program": "dft", "known_error": "In our tests of r²SCAN on three strongly magnetic metals, the net moment's fall with pressure was within 12% of the measured one in two of them, but three times too small in YFe₂, and in 29 crystals whose d ln m/d ln V was 1 or more, another meta-GGA found no magnetic order in half, and typically differed by a factor of two in the rest."}, "notes": ["The remaining notes are on the crystal's structure and ground state.", "r²SCAN puts the magnetic metals Cr, Fe and Co too low in energy beside many of their compounds, so one that has been made can seem unstable, most of all where that element is among its competing phases.", "r²SCAN can give a metal moments that are too large, or that the real one lacks, and can choose the wrong order."], "caution": "The crystal's structure or ground state is in some doubt; see the notes after the results.", "structure": {"cell": {"a": 12.201, "b": 3.973, "c": 10.079, "beta": 110.08}, "sites": [["La", "2a", 0, 0, 0], ["La", "4i", 0.1059, 0, 0.3924], ["La", "4i", 0.225, 0, 0.8227], ["Co", "4i", 0.4272, 0, 0.3927], ["Co", "4i", 0.4521, 0, 0.1824]], "relaxed_in": "r²SCAN", "starting_structure": "a calculated one from the Alexandria database"}, "values": {"log_moment_slope_with_log_volume": 0.95, "hydrostatic_bulk_modulus_GPa": 29.6}, "ground_state": {"method": "r²SCAN", "program": "dft", "energy_above_hull_meV_per_atom": 121, "magnetic_order": "antiferromagnetic"}, "notes_on_the_results": {"notes": ["With 2% less and more volume (steps of 0.02 in ln V), and the shape and atoms relaxed, in the same magnetic order, the pressure changes by +0.63 and −0.56 GPa, which is a bulk modulus of 29.6 GPa. Each 1% of volume changes a by 0.54%, b by 0.15% and c by 0.31%, and the angles too.", "The integral of the spin density's size, which is 0.96 μB per atom, changes by −1.99% when squeezed and by +1.81% when stretched, so d ln m/d ln V is 0.95.", "The remaining notes are on the crystal's structure and ground state.", "The crystal's relaxation moved far from the starting structure.", "In its magnetic order, a distortion strains the crystal by up to 0.7% and shifts atoms by up to 0.04 Å, which is averaged out in the structure that is given."]}, "run_times": {"this_property": ["r²SCAN relaxation in a fixed cell, 9 runs (18 atoms, 216 k-points, spin-polarised): from 2.9 min to 7.3 min (both of those: 5 steps) on 16 vCPUs, summing to 45 min."]}}